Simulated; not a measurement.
{"property": "adsorption energy", "adsorbate": "NH3", "adsorbate_name": "ammonia", "adsorbate_formula": "H3N", "surface": "bare anatase TiO₂(101)", "series": ["Adsorption of the hydrides of C, N, O and F on bare anatase TiO₂(101), changing the element", "Adsorption of ammonia and the methylamines on bare anatase TiO₂(101), changing the number of methyl groups", "Adsorption of ammonia and the primary amines, RNH2, on bare anatase TiO₂(101), changing the group R", "Adsorption of NHx on bare anatase TiO₂(101), changing the number of H", "Adsorption of NH3 on bare oxides, changing the oxide", "Adsorption of NH3 on bare TiO₂ and SrTiO₃, changing the form and face"], "definition": "The energy of the slab with one adsorbate, less those of the relaxed clean slab and the free adsorbate, so that a negative one means binding. It has no zero-point, thermal or spin–orbit term.", "method": "Plane-wave PAW DFT, with a dipole correction and Gaussian smearing of 0.01 eV, extrapolated to none. r²SCAN+rVV10 relaxed the slabs at a cutoff of 570 eV with the Γ point. rev-vdW-DF2, RPBE-D3, HSE06-D3 and ωB97M-V are self-consistent single points on those structures, at 510 eV (570 for ωB97M-V). D3 is the dftd3 library's, with zero damping for RPBE and Becke–Johnson damping for HSE06. The free adsorbate is in a box, at Γ. The DFT code's cutoffs are the middle of a smooth edge, and its single points have its search for lower electronic states. The slab's runs have no spin, and that with the adsorbate was tested for a magnetic state.", "slab": "The slab was cut from the bulk crystal, with 4 corrugated layers, of which the lowest is held. Its back is bare and relaxed. Its cell has 96 O and 48 Ti, and one adsorbate on one side, which is 0.86 per nm².", "search": "The learned potential PET-MAD with D3 and another learned potential proposed poses from 208 starts and 72 further moves. DFT took a few steps in 7 trials, and went on to relax 3. The search was for the whole molecule, and didn't look for its reactions, whose products may lie much lower. Starts were put in contact, so a barrier may lie between the gas and a structure here.", "known_errors": "Against 25 measured energies of small molecules on bare MgO, TiO₂ and ZnO, r²SCAN+rVV10 passed our check. It missed them by 0.12 eV on average (20% of their mean), always binding too strongly, and changes between like cases by 0.08 eV (23%). The other methods' errors in the energies were 9% in rev-vdW-DF2, 17% in RPBE-D3, 24% in HSE06-D3 and 19% in ωB97M-V. In 76 adsorptions of molecules on silicon and, less often, its oxide and nitride, mostly weak ones, the mean differences from our values corrected to CCSD(T) were 8% (0.05 eV) for r²SCAN+rVV10, 10% for rev-vdW-DF2, 12% for ωB97M-V, 15% for RPBE-D3 and 17% for HSE06-D3. In 70 random cases, two searches that were at least as thorough as this one differed by over 0.05 eV in five (by up to 1.2 eV, or about 50%), and in a sixth only one of them found a minimum with the molecule whole. So a lower structure is missed in a few per cent or more. In 25 cases, 1.3 to 2 times the area moved the energy by 0.02 eV on average (1%), and 0.19 at most. In 27 cases on nine crystalline faces, a slab half as thick again moved it by 0.01 eV on average (1%) and 0.08 at most, but on rutile TiO₂(110) the thickness moved it by up to 0.3 eV (12%).", "adsorption_energy_eV": {"r²SCAN+rVV10": -1.3, "rev-vdW-DF2": -1.16, "RPBE-D3": -1.13, "HSE06-D3": -1.27, "ωB97M-V": -1.28}, "agreement": "The 5 functionals agree on the sign. They span 0.17 eV, or 13% of r²SCAN+rVV10's value.", "log10_of_the_desorption_rate_per_s": {"about": "Only an estimate, which takes the binding energy for the barrier. Its prefactor of 1e15 per second is assumed, and could be off by two or three powers of ten. Each 0.1 eV of error in the energy is about another, and r²SCAN+rVV10 mostly binds too strongly, so the true rate is probably higher, and may lie outside the range. A reaction may come first.", "150 °C": {"r²SCAN+rVV10": 0, "range_over_the_functionals": [0, 2]}, "300 °C": {"r²SCAN+rVV10": 4, "range_over_the_functionals": [4, 5]}}, "in_r²SCAN+rVV10": {"geometry": {"about": "A bond here is a distance within 0.4 Å of the sum of two covalent radii, or 0.3 Å with H.", "binding": "Its N is bonded to 1 Ti of the surface.", "bonds_to_the_surface": {"adsorbate N (which had bonds to 3 H) to surface Ti (which had bonds to 5 O)": {"ang": [2.27], "bond_index_ICOBI": [0.34]}}, "height_of_its_lowest_N_over_the_outermost_O_ang": 1.31, "its_most_changed_bonds_free_and_adsorbed_ang": {"N–H": [[1.013, 1.019], [1.013, 1.014], [1.013, 1.014]]}, "angles_free_and_adsorbed_deg": {"at its bonded N": [[106.4, 106.5, 106.5], [107.5, 108.2, 108.3]]}, "largest_move_in_the_slab_but_for_H_ang": {"Ti": 0.15}, "shortest_distance_to_its_periodic_images_ang": 8.81}, "parts_of_the_energy_eV": {"straining_the_slab": 0.21, "straining_the_adsorbate": 0.0, "joining_the_two_in_those_shapes": -1.51}, "rVV10's_term_within_the_whole_eV": -0.14, "bader_charges_e": {"net_on_the_adsorbate's_atoms": 0.1, "at_its_closest_bonds_before_and_after": {"adsorbate N (which had bonds to 3 H)": [-1.05, -1.13], "surface Ti (which had bonds to 5 O)": [2.29, 2.33]}}, "dipole_of_the_free_adsorbate_debye": 1.5, "shift_of_the_vacuum_level_on_adsorption_eV": -0.76, "vibrations": {"about": "Harmonic and unscaled. The slab is fixed but for atoms bonded to the adsorbate (unless 6.5 or more times as heavy as their partner), so some modes are partly the slab's. The zero-point change is with all of it fixed. The adsorbed list has only modes with over 12% of their kinetic energy on the adsorbate. Modes against the surface are rough, and those under 100 cm⁻¹ aren't listed.", "free_per_cm": [3594, 3594, 3467, 1668, 1667, 1039], "adsorbed_per_cm": [3584, 3541, 3422, 1648, 1641, 1212, 624, 582, 363, 272, 150, 132], "change_of_zero_point_energy_on_adsorption_eV": 0.12}, "structure": {"about": "In Å, from the slab's nearest atom, with z along the outward normal.", "cell_ang": [[11.325, 0.0, 0.0], [0.0, 10.247, 0.0], [0.0, 0.0, 30.0]], "adsorbate": ["N 0.06 -0.99 2.04", "H -0.87 -1.12 2.43", "H 0.61 -0.44 2.69", "H 0.49 -1.91 1.96"], "nearest_atoms_of_the_slab": ["Ti 0.00 0.00 0.00", "O 1.84 -3.46 0.70", "O -1.91 -0.48 0.06", "O 0.00 -1.90 -0.75", "O 1.92 -0.47 0.04", "O 0.00 1.66 0.78", "Ti 1.89 -2.30 -0.75", "O -1.86 -3.47 0.70", "Ti -1.88 -2.30 -0.73", "Ti 1.88 -5.08 -0.16"]}}, "orbital_levels_from_the_vacuum_eV": {"about": "A thin slab's edges differ from a thick crystal's, and may be those of either face. An empty level within 1.2 eV of the vacuum is left out.", "r²SCAN+rVV10": {"clean_slab_over_the_whole_zone": {"highest_filled": -7.73, "lowest_empty": -4.96}, "free_adsorbate": {"highest_filled": -6.49}, "clean_slab_on_the_mesh": {"highest_filled": -7.85, "lowest_empty": -4.96}, "with_the_adsorbate_on_the_mesh": {"highest_filled": -7.09, "lowest_empty": -4.21, "shares_of_those_on_the_adsorbate": [0.0, 0.0]}}, "HSE06": {"clean_slab_over_the_whole_zone": {"highest_filled": -8.46, "lowest_empty": -4.55}, "free_adsorbate": {"highest_filled": -7.36}, "clean_slab_on_the_mesh": {"highest_filled": -8.58, "lowest_empty": -4.55}, "with_the_adsorbate_on_the_mesh": {"highest_filled": -7.81, "lowest_empty": -3.79, "shares_of_those_on_the_adsorbate": [0.0, 0.0]}}}, "runs_below": "They are those on the slab with its adsorbate, and any that ran out of memory. The references' had like inputs, and are left out with their warnings. The first steps were stopped after six on purpose, which the DFT code can call a failure.", "run_times": ["relaxations with a learned potential, and not DFT, 2 runs (148 atoms): 5 to 38 s each on one shared H100.", "anneals by molecular dynamics, and relaxations with a learned potential, and not DFT (148 atoms): 44 s on one shared H100.", "search for poses with the learned potential PET-MAD-S 1.6.0 and D3 (148 atoms): 1,203 s on 16 vCPUs (Intel Xeon).", "r²SCAN+rVV10 first steps from several poses in the DFT code, 2 runs (148 atoms): 224 to 301 s each on 8 vCPUs (AMD EPYC).", "r²SCAN+rVV10 relaxation, 3 runs (148 atoms): 77 to 92 s each on 8 vCPUs (AMD EPYC).", "r²SCAN+rVV10 forces at displaced structures, for vibrations, in the DFT code (148 atoms): 658 s on 8 vCPUs (AMD EPYC).", "r²SCAN+rVV10 single point (148 atoms): 226 s on 8 vCPUs (AMD EPYC).", "rev-vdW-DF2 and RPBE single points (148 atoms): 44 s on 8 vCPUs (AMD EPYC).", "HSE06 single point (148 atoms): 23 s on one H200.", "ωB97M-V single point (148 atoms): 28 s on one H200."]}